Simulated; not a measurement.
{"formula": "Y2CSe", "space_group": "R-3m", "property": "elastic stiffness", "method": {"name": "r²SCAN, from the stresses under strains of about 2% with the atoms relaxed, at 0 K", "program": "dft", "known_error": "In our tests of r²SCAN on semiconductors and insulators without moments, the bulk modulus was typically 6% from the measured one (167 crystals), and the shear modulus 4%, mostly too high (57)."}, "notes": ["The constants are the independent ones, in Voigt's notation, with x along a and y in the plane of a and b.", "The first three moduli are a polycrystal's, as Hill's means of Reuss's and Voigt's bounds, and they give the sound speeds and the Debye temperature. The hydrostatic bulk modulus is a single crystal's, in the limit of zero pressure. The minimum conductivity is Cahill's estimate of what vibrations alone would carry in the same solid fully disordered, at high temperature, and isn't the crystal's.", "An elastically stable crystal can still have unstable vibrations."], "caution": "The crystal's structure or ground state is in some doubt; see the notes after the results.", "structure": {"cell": {"a": 3.77, "c": 19.7}, "sites": [["Y", "6c", 0, 0, 0.2658], ["C", "3a", 0, 0, 0], ["Se", "3b", 0, 0, 0.5]], "relaxed_in": "r²SCAN", "starting_structure": "a calculated one from the Alexandria database"}, "values": {"bulk_modulus_GPa": 103, "shear_modulus_GPa": 73.2, "young_modulus_GPa": 178, "poisson_ratio": 0.21, "elastically_stable": true, "elastic_constants_GPa": {"C11": 200, "C12": 56.3, "C13": 54.2, "C33": 200, "C44": 76.9, "C14": 12.4}, "density_g_per_cm3": 5.52, "hydrostatic_bulk_modulus_GPa": 103, "bulk_modulus_bounds_GPa": [103, 103], "shear_modulus_bounds_GPa": [72.4, 74.1], "universal_anisotropy_index": 0.12, "bulk_over_shear_modulus": 1.41, "young_moduli_along_x_y_z_GPa": [173, 173, 177], "linear_compressibilities_along_x_y_z_per_TPa": [3.21, 3.21, 3.26], "longitudinal_sound_speed_km_per_s": 6.03, "transverse_sound_speed_km_per_s": 3.64, "mean_sound_speed_km_per_s": 4.03, "debye_temperature_K": 440, "minimum_lattice_thermal_conductivity_W_per_m_K": 1.0}, "ground_state": {"method": "r²SCAN", "program": "dft", "energy_above_hull_meV_per_atom": 0, "magnetic_order": "none"}, "notes_on_the_results": {"notes": ["The remaining notes are on the crystal's structure and ground state.", "In r²SCAN, a gap as narrow as this crystal's is often half the real one, or less."]}, "run_times": {"this_property": ["r²SCAN relaxation in a fixed cell for the elastic constants, 4 runs (4 atoms, 20×20×20 k-mesh, 5 steps): 2.1 to 2.4 min each on 16 vCPUs (AMD EPYC), summing to 8.9 min."]}}